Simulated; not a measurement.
{"material": "amorphous AlN", "defect": "V in place of Al", "method": "These results are calculated by density functional theory, in the hybrid HSE06 unless a key names another functional. The film is modelled by 6 periodic cells, with no surface, which were chosen from 12 for a low energy and a wide gap. First the learned potential PET-MAD-S 1.6 quenched them from the melt at about 100 K/ps, with springs to keep hot anions from pairing. r²SCAN then aged each by keeping whichever of over 100 local disturbances lowered it, and r²SCAN+rVV10 relaxed it to zero stress. Plain r²SCAN then relaxed its atoms once more. Each site is a random Al atom of a cell. The film only relaxes about the defect, and isn't melted or annealed with it, so an impurity that was there during growth may be bonded otherwise. Our plane-wave PAW DFT code relaxed each charge at fixed volume and spin, first in r²SCAN (500 eV) from distorted starts and from the neighbouring charges' structures, and then in HSE06 (450 eV) from the best of those, at the k-point (¼, ¼, ¼), with Γ too for the band edges. Spin–orbit coupling and zero-point motion are left out. Charged cells have Kumagai and Oba's correction, and vertical levels that of Gake et al., both in our own code, with the film's dielectric constants from perturbation theory in r²SCAN, at Γ in one to three of its cells.", "known_error": "In our tests, mostly on vacancies, H and main-group guests in oxides and nitrides, a site's thermodynamic level in HSE06 moved by 0.05 eV in VASP at the same structures (root mean square), by 0.2 in a cell four times as large, and by 0.2 with 60% more starts, which moved a mean of six sites by 0.1. Most hardly moved, and a few by 1 eV or more. Those starts moved HSE06's vertical levels by 0.4 eV, and formation energies in both HSE06 and r²SCAN by 0.2, apart from two sites in Si₃N₄. Where we compared them, HSE06's gaps of such cells lay from about 1.5 eV under measured ones (SiO₂ and AlN) to about 1 over (Nb₂O₅), so whether a level near an edge is in a real film's gap isn't settled.", "check_against_measurements": "We found no measured level of an identified defect in an amorphous nitride. In HSE06, eleven vertical levels in amorphous oxides were 0.9 eV from measured absorption, photoemission and detrapping energies (root mean square), which misses our bar of 0.6, though an absorption also has the attraction that these leave out. The error in a change was 1.2 eV, against 2.1 for predicting none. HSE06's thermodynamic levels in two silicate glasses failed against redox potentials in melts: under 80% of pairs were in order, and changes were worse than predicting none. A melt compensates each charge and these cells don't, and the errors follow the defect's charge, by about 1 eV for each unit.", "definitions": "A level is the Fermi level at which two relaxed charges are equal in energy, whatever barrier lies between them. A vertical level keeps the atoms of its first charge, and has no attraction between electron and hole. Each method's edges are its own highest filled and lowest empty levels of the same cell with nothing added. They can be tail states, and they and the film's own traps can lie on the miscoordinated atoms that a fast quench leaves. U is the level at which a charge gains an electron less that at which it loses one. It is given only at sites where every carrier is on or beside the defect, and the spin on the V changes in both steps with no bond between anions made or broken, so its mean needn't be the difference of the mean levels. A carrier counts as spread if under about half of it lies in a sphere of 15 atoms' volume. So small a cell can't hold a shallow, hydrogen-like state. A state with no unpaired electron is spin-restricted. Each method has its own state of each charge, which is the lowest that it found, except that one with a spread carrier has to be 0.7 eV lower to count, and one with a carrier trapped elsewhere 0.5 eV. Charges that weren't tried can be lower, as the film itself can trap further carriers. A bond is any contact within 0.45 Å of the covalent radii's sum that no third atom bridges at over 80°. Formation energies have the Fermi level at the method's own valence edge, and exchange atoms with bcc V and fcc Al. They leave out what the glass itself gained, where undoing the defect shows a gain. If the V held all the change, its formal valence would be the charge plus 3. An atom's spin or share is that in its Voronoi cell.", "charges_tried": ["+2", "+1", "0", "−1"], "site": "3 of 6", "place_angstrom": [5.06, 4.71, 4.13], "bonds_of_the_Al_that_was_there_in_r2scan": "N at 1.88, N at 1.96, N at 1.98, N at 2.00 Å", "the_host_cells_atoms_by_number_of_bonds_in_r2scan": {"Al": {"4": 52, "5": 2}, "N": {"3": 3, "4": 48, "5": 3}}, "structure_before_relaxing_made_from_the_r2scan_host": {"lattice_angstrom": [[10.705, 0.008, -0.05], [0.007, 10.596, -0.036], [-0.052, -0.034, 10.426]], "positions_angstrom": {"Al1": [0.18, 5.6, 6.19], "Al2": [9.74, 8.95, 0.03], "Al3": [0.81, 7.41, 4.49], "Al4": [8.64, 6.79, 5.51], "Al5": [7.85, 10.58, 8.71], "Al6": [9.98, 5.23, 3.28], "Al7": [3.62, 3.82, 0.92], "Al8": [7.0, 4.4, 2.62], "Al9": [1.84, 9.58, 0.05], "Al10": [10.07, 8.92, 7.12], "Al11": [5.59, 8.86, 8.34], "Al12": [6.46, 2.64, 7.84], "Al13": [5.96, 7.33, 3.9], "Al14": [3.19, 8.7, 2.7], "Al15": [0.47, 6.68, 9.17], "Al16": [4.3, 9.15, 5.43], "Al17": [2.91, 1.41, 4.51], "Al18": [7.41, 5.04, 7.98], "Al19": [2.12, 4.31, 3.84], "Al20": [-0.01, 2.29, 3.28], "Al21": [10.33, 1.39, 9.77], "Al22": [5.8, 7.03, 6.64], "Al23": [6.03, 1.78, 0.34], "Al24": [1.86, 9.56, 5.66], "Al25": [9.73, 3.55, 8.34], "Al26": [4.44, 5.4, 8.62], "Al27": [6.27, 4.8, 10.29], "Al28": [8.94, 8.24, 2.96], "Al29": [2.64, 1.92, 9.81], "Al30": [7.32, 9.58, 5.58], "Al31": [3.19, 8.3, 8.06], "Al32": [1.85, 4.06, 8.41], "Al33": [8.57, 0.94, 3.85], "Al34": [0.53, 4.23, 0.77], "Al35": [9.81, 0.95, 6.47], "Al36": [3.13, 6.24, 6.01], "Al37": [1.28, 0.94, 7.89], "Al38": [5.68, 10.45, 3.06], "Al39": [5.76, 1.91, 4.73], "Al40": [8.4, 3.54, 5.39], "Al41": [3.64, 7.24, 0.07], "Al42": [3.62, 3.23, 6.63], "Al43": [4.62, 9.96, 0.2], "Al44": [8.93, 6.2, 0.75], "Al45": [4.25, 5.97, 2.02], "Al46": [0.58, 10.03, 2.76], "Al47": [4.13, 0.78, 7.37], "Al48": [8.62, 3.26, 1.11], "Al49": [0.91, 7.22, 1.64], "Al50": [3.23, 1.11, 2.06], "Al51": [6.83, 8.67, 0.51], "Al52": [8.11, 7.39, 8.66], "Al53": [8.48, 0.32, 1.46], "N54": [9.85, 3.17, 10.23], "N55": [0.58, 10.27, 6.71], "N56": [6.72, 3.4, 0.99], "N57": [0.59, 3.99, 2.74], "N58": [9.0, 1.91, 2.27], "N59": [4.45, 5.41, 0.15], "N60": [7.79, 5.81, 9.69], "N61": [6.46, 10.6, 1.27], "N62": [7.19, 8.9, 9.14], "N63": [4.9, 6.19, 5.27], "N64": [6.61, 1.32, 9.07], "N65": [4.46, 1.24, 3.45], "N66": [10.4, 7.02, 3.04], "N67": [0.54, 9.0, 1.15], "N68": [2.75, 3.11, 5.08], "N69": [5.2, 2.13, 6.54], "N70": [2.11, 7.81, 9.44], "N71": [4.82, 8.82, 3.64], "N72": [5.82, 8.92, 6.45], "N73": [8.43, 8.01, 1.15], "N74": [1.66, 8.97, 3.89], "N75": [5.11, 8.23, 0.43], "N76": [7.69, 7.96, 4.39], "N77": [6.9, 0.4, 4.43], "N78": [9.37, 5.09, 5.05], "N79": [5.91, 5.89, 2.78], "N80": [3.18, 10.01, 1.32], "N81": [4.1, 2.0, 0.57], "N82": [2.02, 3.67, 10.25], "N83": [10.42, 1.91, 7.93], "N84": [4.74, 7.16, 8.19], "N85": [9.12, 0.07, 10.19], "N86": [3.3, 0.11, 5.81], "N87": [2.81, 7.11, 1.82], "N88": [0.28, 5.02, 7.99], "N89": [6.64, 3.56, 4.31], "N90": [1.51, 1.14, 3.07], "N91": [8.14, 3.51, 7.27], "N92": [2.87, 8.1, 6.28], "N93": [10.35, 7.49, 5.97], "N94": [7.57, 6.6, 7.03], "N95": [9.39, 10.05, 2.99], "N96": [3.17, 4.89, 7.42], "N97": [8.66, 4.9, 2.04], "N98": [3.66, 4.38, 2.74], "N99": [1.35, 0.59, 9.76], "N100": [5.85, 4.27, 8.54], "N101": [9.58, 2.03, 4.94], "N102": [4.12, 9.98, 8.68], "N103": [2.76, 2.12, 7.95], "N104": [9.89, 8.01, 8.79], "N105": [0.11, 6.04, 0.43], "N106": [8.57, 10.18, 6.89], "N107": [1.65, 5.79, 4.98], "V108": [5.06, 4.71, 4.13]}}, "gap_in_hse06_ev": 3.42, "gap_in_r2scan_ev": 2.65, "levels": [{"charges": "+2/+1", "above_valence_edge_in_hse06_ev": 0.13, "below_conduction_edge_in_hse06_ev": 3.29, "above_valence_edge_in_r2scan_ev": -0.14}, {"charges": "+1/0", "above_valence_edge_in_hse06_ev": 0.92, "below_conduction_edge_in_hse06_ev": 2.5, "above_valence_edge_in_r2scan_ev": 0.58}, {"charges": "0/−1", "above_valence_edge_in_hse06_ev": 2.59, "below_conduction_edge_in_hse06_ev": 0.84, "above_valence_edge_in_r2scan_ev": 2.1}], "vertical_levels": [{"from_charge": "+2", "to_charge": "+1", "above_valence_edge_in_hse06_ev": 1.12, "below_conduction_edge_in_hse06_ev": 2.3}, {"from_charge": "+1", "to_charge": "0", "above_valence_edge_in_hse06_ev": 1.68, "below_conduction_edge_in_hse06_ev": 1.74}, {"from_charge": "0", "to_charge": "+1", "above_valence_edge_in_hse06_ev": 0.19, "below_conduction_edge_in_hse06_ev": 3.23}, {"from_charge": "0", "to_charge": "−1", "above_valence_edge_in_hse06_ev": 3.58, "below_conduction_edge_in_hse06_ev": -0.16, "notes_on_hse06": ["Here it lies within the conduction band."]}, {"from_charge": "−1", "to_charge": "0", "above_valence_edge_in_hse06_ev": 1.63, "below_conduction_edge_in_hse06_ev": 1.79}], "u_by_charge_in_hse06_ev": {"+1": 0.79, "0": 1.66}, "states_in_hse06": [{"charge": "+2", "unpaired_electrons": 0, "lowest_of_the_charges_tried_at_fermi_levels": "below 0.13 eV", "formation_energy_in_r2scan_ev": 0.18, "correction_included_in_hse06_ev": 0.92, "bonds_of_the_added_V": "N at 1.74, N at 1.87, N at 2.01, N at 2.02, N at 2.13 Å", "other_minima": [{"uncorrected_energy_over_this_in_hse06_ev": -0.12, "unpaired_electrons": 2, "carriers": "some trapped elsewhere in the film"}], "unpaired_electrons_tried_in_either_method": [0, 2], "starts": {"HSE06": 2, "r²SCAN": 13}, "largest_force_ev_per_angstrom": 0.018, "relaxed_positions_of_atoms_that_moved_over_0.15_angstrom": {"Al40": [8.8, 3.49, 5.62], "Al42": [3.8, 3.28, 6.73], "N68": [3.34, 3.37, 4.91], "N89": [6.27, 3.59, 4.2], "N98": [3.57, 4.4, 2.62], "V108": [4.82, 4.53, 4.21]}}, {"charge": "+1", "unpaired_electrons": 1, "carriers": "on or beside the defect", "lowest_of_the_charges_tried_at_fermi_levels": "above 0.13 eV and below 0.92 eV", "formation_energy_in_r2scan_ev": 0.04, "correction_included_in_hse06_ev": 0.29, "bonds_of_the_added_V": "N at 1.91, N at 1.98, N at 1.98, N at 2.06, N at 2.28 Å", "atoms_with_most_spin": [{"atom": "V108", "spin": 1.0}], "other_minima": [{"uncorrected_energy_over_this_in_hse06_ev": 0.37, "unpaired_electrons": 3, "carriers": "some trapped elsewhere in the film"}], "unpaired_electrons_tried_in_either_method": [1, 3], "starts": {"HSE06": 2, "r²SCAN": 10}, "largest_force_ev_per_angstrom": 0.026, "relaxed_positions_of_atoms_that_moved_over_0.15_angstrom": {"N68": [3.18, 3.29, 4.96], "V108": [4.9, 4.56, 4.17]}}, {"charge": "0", "unpaired_electrons": 2, "carriers": "on or beside the defect", "lowest_of_the_charges_tried_at_fermi_levels": "above 0.92 eV and below 2.59 eV", "formation_energy_in_r2scan_ev": 0.62, "bonds_of_the_added_V": "N at 2.00, N at 2.04, N at 2.09, N at 2.18, N at 2.38 Å", "atoms_with_most_spin": [{"atom": "V108", "spin": 1.88}], "unpaired_electrons_tried_in_either_method": [0, 2], "starts": {"HSE06": 1, "r²SCAN": 11}, "largest_force_ev_per_angstrom": 0.031, "relaxed_positions_of_atoms_that_moved_over_0.15_angstrom": {"N68": [3.05, 3.23, 4.99], "N98": [3.55, 4.37, 2.63], "V108": [4.87, 4.52, 4.19]}}, {"charge": "−1", "unpaired_electrons": 3, "carriers": "on or beside the defect", "lowest_of_the_charges_tried_at_fermi_levels": "above 2.59 eV", "formation_energy_in_r2scan_ev": 2.72, "correction_included_in_hse06_ev": 0.09, "bonds_of_the_added_V": "N at 2.09, N at 2.19, N at 2.29, N at 2.31, N at 2.33 Å", "atoms_with_most_spin": [{"atom": "V108", "spin": 2.61}], "unpaired_electrons_tried_in_either_method": [1, 3], "starts": {"HSE06": 1, "r²SCAN": 11}, "largest_force_ev_per_angstrom": 0.012, "relaxed_positions_of_atoms_that_moved_over_0.15_angstrom": {"N68": [2.94, 3.19, 4.98], "N75": [5.11, 8.34, 0.24], "N89": [6.83, 3.45, 4.35], "N98": [3.4, 4.32, 2.53], "V108": [4.74, 4.42, 4.14]}}]}